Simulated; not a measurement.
{"formula": "Pb2TmSbO6", "space_group": "C2/c", "property": "electric field gradients and quadrupole couplings", "method": {"name": "r²SCAN", "program": "our DFT code", "known_error": "In our tests on 74 crystals, 83 quadrupole couplings of various elements lay typically 10% from the measured ones, and within 25% four times in five, though small ones can be far off."}, "notes": ["The gradients are for atoms at rest. Vzz is the tensor's principal value of largest size. A coupling is the size of eQVzz/h, for the isotope's tabulated quadrupole moment Q (Stone, IAEA, INDC(NDS)-0833, 2021). A site's number counts its element's sites in the structure's order.", "Spin–orbit coupling is left out, which can move the gradients at and beside Pb and Sb. In our tests it moved some heavy elements' by next to nothing, and Bi's in Bi₂Se₃ by over half.", "We haven't compared a gradient at Pb with measurement, so the known error doesn't cover it.", "Any hyperfine field from the 4f moments of Tm is left out.", "The remaining notes are on the crystal's structure and ground state.", "Tm is calculated as trivalent, with its 4f electrons held in the core, so their moment and levels are left out. Its PAW file is pslibrary's, regenerated with an added f projector that was set by agreement with VASP.", "Tm's empty 4f level may really lie below the conduction band, and narrow the gap.", "The gap in r²SCAN is usually too narrow, unless a real 4f level lies inside it.", "With spin–orbit coupling a gap in r²SCAN is usually too narrow, so it needn't be nearer the real one than the gap without.", "The ground state's values with spin–orbit coupling are our DFT code's without it, plus the changes that VASP finds in r²SCAN, since our DFT code can't add it with our PAW files that hold 4f electrons in the core."], "caution": "Some of these results are doubtful; see the notes after them.", "structure": {"cell": {"a": 10.132, "b": 5.83, "c": 10.116, "beta": 108.8}, "sites": [["Pb", "8f", 0.1313, 0.2153, 0.628], ["Tm", "4e", 0, 0.2529, 0.25], ["Sb", "4c", 0.25, 0.25, 0], ["O", "8f", 0.1014, 0.2089, 0.0884], ["O", "8f", 0.1462, 0.0315, 0.8521], ["O", "8f", 0.1535, 0.488, 0.381]], "relaxed_in": "r²SCAN", "starting_structure": "a calculated one from the Materials Project"}, "values": {"sites": {"Pb": {"Vzz_1e21_V_per_m2": -13.8, "asymmetry": 0.13}, "Tm": {"Vzz_1e21_V_per_m2": null}, "Sb": {"Vzz_1e21_V_per_m2": 3.17, "asymmetry": 0.31, "Vzz_axis": "at 81° to its shortest bond (to O)", "isotope": "121Sb", "quadrupole_coupling_size_MHz": 41.6, "highest_NQR_line_MHz": 12.3}, "O1": {"Vzz_1e21_V_per_m2": 6.4, "asymmetry": 0.29, "isotope": "17O", "quadrupole_coupling_size_MHz": 3.96, "highest_NQR_line_MHz": 1.17}, "O2": {"Vzz_1e21_V_per_m2": 6.65, "asymmetry": 0.29, "isotope": "17O", "quadrupole_coupling_size_MHz": 4.12, "highest_NQR_line_MHz": 1.22}, "O3": {"Vzz_1e21_V_per_m2": 6.18, "asymmetry": 0.4, "isotope": "17O", "quadrupole_coupling_size_MHz": 3.83, "highest_NQR_line_MHz": 1.11}}}, "ground_state": {"method": "r²SCAN", "program": "our DFT code", "energy_above_hull_meV_per_atom": 18, "magnetic_order_without_4f_moments": "none"}, "notes_on_the_results": {"notes": ["In 10²¹ V/m², Vzz comes out as −4.77 (asymmetry 0.95) at Tm. That isn't given as a value, since the 4f electrons are frozen as a round shell, which leaves out their own gradient.", "By Löwdin's projections, Sb's p orbital along the axis of Vzz holds 0.60 electrons, and the two across it 0.60 each on average. These counts move charge from anions to cations, so they compare only between sites with like neighbours, and to about 0.03 electron. In our tests an imbalance of under 0.2 electron followed the gradient poorly.", "Where the asymmetry is near 1, Vzz's sign and axis say little.", "The remaining notes are on the crystal's structure and ground state.", "The ground state's band edges weren't searched for again with spin–orbit coupling, so its gap with that may be too wide."]}, "run_times": {"this_property": ["Our DFT code, r²SCAN single point with electric field gradients (20 atoms, 160 k-points): 12 s on 16 vCPUs (AMD EPYC).", "Our DFT code, r²SCAN single point (20 atoms, 160 k-points): 17 s on 16 vCPUs (AMD EPYC).", "Together these used 7.7 vCPU-minutes."]}}